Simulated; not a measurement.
{"formula": "InAlTe3", "space_group": "Cc", "property": "point defect", "of": {"defect": "interstitial H"}, "method": {"name": "HSE06 supercell at one k-point, with the atoms held where r²SCAN+rVV10 left them after a search in PBEsol, and corrected for its size", "program": "VASP 6.6.1, with our DFT code for the band gap and the permittivities, and pydefect 0.10.1 for the correction", "known_error": "Hydrogen's levels were 0.09 eV from measured ones on average in eight semiconductors."}, "notes": ["Charges from +1 to −3 were calculated, in a supercell of 50 atoms whose images lie 11.8 Å apart. There, at one mean-value k-point, away from Γ, VASP relaxed 17 defect structures with PBEsol, and then, with r²SCAN+rVV10, the best at each charge that the defect held. A relaxation stops, often at its first step in the second functional, once it is predicted to gain under 4 meV more in the first or 8 meV in the second, and that gain is counted. One that runs out of steps may have up to 50 meV left. The size correction (after Kumagai and Oba) uses a static permittivity of 10.4 to 13.3 by axis.", "Only its likeliest places were calculated, so a lower one may have been missed. Only the nearest neighbours are listed, so longer bonds may be left out.", "The remaining notes are on the crystal's structure and ground state.", "The gap in r²SCAN+rVV10 is typically 20 to 30% too narrow, by our tests.", "With spin–orbit coupling a gap in r²SCAN+rVV10 is usually too narrow, so it needn't be nearer the real one than the gap without."], "caution": "Some of these results are doubtful; see the notes after them.", "structure": {"cell": {"a": 7.405, "b": 13.027, "c": 7.349, "beta": 106.73}, "sites": [["In", "4a", 0, 0.2481, 0], ["Al", "4a", 0.0296, 0.4167, 0.5079], ["Te", "4a", 0.3629, 0.0712, 0.6335], ["Te", "4a", 0.3873, 0.4259, 0.6466], ["Te", "4a", 0.4001, 0.2603, 0.0996]], "relaxed_in": "r²SCAN+rVV10", "starting_structure": "a calculated one, made by putting other elements into a structure from the Materials Project or the Crystallography Open Database and relaxing it with the learned potential PET-OMat"}, "values": {"host_band_gap_eV": 1.6, "stable_charges": [1, -1], "transition_levels": [{"charges": "+1/-1", "above_valence_band_eV": 0.89, "below_conduction_band_eV": 0.71}]}, "ground_state": {"method": "r²SCAN+rVV10", "program": "our DFT code", "energy_above_hull_meV_per_atom": 0, "magnetic_order": "none"}, "notes_on_the_results": {"notes": ["VASP then ran HSE06 on four of the defect's structures and on the perfect cell, with the atoms held. Those are the states that were stable in r²SCAN or might become so, and the hybrid hasn't tested any other charge. The valence-band top is the perfect cell's highest level, moved by r²SCAN's step from its k-point to the true top, and the gap of 1.6 eV is HSE06's by our DFT code. These values leave out spin–orbit coupling, which narrows the ground state's gap by 0.14 eV.", "As the Fermi level rises through the gap, the defect's charge goes from +1 to −1. (+1/−1) lies 0.89 eV above the valence-band top and 0.71 eV below the conduction-band bottom. It takes more than one electron at once (negative U), and there the charge 0 lies 0.69 eV higher.", "Counting from the valence-band top, the study from r²SCAN+rVV10's energies, in the same gap, has (+1/−1) at 0.81 eV.", "At a charge of +1, it has 1 Te at 1.74 Å. At a charge of −1, it has 2 Al at 1.72 to 1.78 Å, and one Al atom has moved 0.8 Å towards it.", "At a charge of −3 at least one starting structure didn't settle, or rearranged the whole cell, and is left out."]}, "run_times": {"this_property": ["Our DFT code, r²SCAN single point, 2 runs (10 atoms): 8 s (3×3×3 k-mesh) and 29 s (5×5×5 k-mesh) on 4 vCPUs (Intel Xeon 6975P-C).", "Our DFT code, r²SCAN single point with band energies, 2 runs (10 atoms, 3×3×3 k-mesh): 10 s (bands at 26 k-points) and 93 s (bands at 79 k-points) on 4 vCPUs (AMD EPYC).", "Our DFT code, r²SCAN single point with band energies (10 atoms, 3×3×3 k-mesh, bands at 17 k-points): 6 s on 16 vCPUs (Intel Xeon).", "Our DFT code, HSE06 single point with band energies (10 atoms, 45 k-points, bands at 4 k-points): 2.6 min on 16 vCPUs (AMD EPYC).", "Our DFT code, r²SCAN single point with band energies (10 atoms, 4×4×4 k-mesh, bands at 4 k-points): 19 s on 4 vCPUs (AMD EPYC).", "Our DFT code, r²SCAN DFPT Γ-point phonons, permittivity and Born charges with their ground state (10 atoms, 45 k-points, 5×5×5 k-mesh for the density and further k-points of its own for the field's response): 2.6 min on 16 vCPUs (AMD EPYC).", "pydefect, finite-size charge corrections, 22 runs: 2 to 3 s each on 4 vCPUs (AMD EPYC), summing to 65 s.", "Its runs, timed or not, include those on the perfect crystal, and the semilocal search for the defect's structures."]}}